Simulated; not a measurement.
{"material": "CuPd(110) on CuAlO₂(01−12) (delafossite structure)", "family": "metal films on oxides and halides", "design": {"metal": "CuPd(110)", "substrate": "CuAlO2(01-12)"}, "interface": "CuPd(110) on CuAlO₂(01−12) (delafossite structure)", "metal_structure": "caesium chloride", "model": "A clean film on a clean face, at 0 K. It is strained to a common cell with at least six of its atoms to a layer, and never to a smaller one or a multiple of that, even where the two lattices match, so it usually meets the face at many different sites. The work of adhesion is the work to part them, or twice the metal's surface energy if that is less. The contact angle follows from it by the Young–Dupré equation.", "method": "r²SCAN+rVV10 with PAW at 450 eV, in the DFT code. The learned potential PET-MAD searched for the face's reconstruction and the film's placing, and DFT relaxed the lowest that it found, with the ceramic's lower half held and the film's outer layers rigid. There is no dipole correction. Each material's crystal and surface energy, and an insulator's band edges, were calculated once beforehand, and aren't among this design's timed runs.", "check_against_measurements": {"summary": "The work of adhesion was compared with published wetting, mostly read at second hand (Harding 1970, Ogino 1973, Li 1992, Gladkikh 2015, and others). Nearly all is of liquid drops, whose works were divided by 0.78, the median ratio of the liquids' measured tensions to the calculated surface energies. On 46 pairs, changes were 0.73 J/m² off, against 0.84 for predicting none, but changes of substrate alone were no better than predicting none, and Fe, Co and Ni on silica came out about 1 J/m² too low. So the least change is supported only for a change of metal. A single contact angle, fitted to all pairs, does better, at 0.60. Pairs that reacted in the laboratory were left out, though some are allowed here, such as Ti on MgO. The angle was not scored, and the height and the barrier are unchecked. Three pairs that were found later, on Y₂O₃ and BaTiO₃, were missed by 0.4 to 0.6 J/m², and leave those figures nearly as they are. Only 16 of the listed crystals were compared, so the rest are unchecked, as are films of Sb, Bi and compounds.", "properties": {"work of adhesion": {"bar": "missed, with an error in a change of 0.73 J/m² where at most 0.45 was allowed, and 73% of signs right where 80% were needed", "least_change_taken_as_resolved": "0.8 J/m²"}}, "failed": {"a work of adhesion's change between two substrates": "an error in a change of 0.68 J/m², against a bar of 0.45 and 0.60 for predicting no change"}}, "warnings": ["The film is perfectly ordered, and none of its elements is let gather at a face. Its contact angle is only formal."], "work_of_adhesion_J_per_m2": 1.36, "work_to_part_J_per_m2": 1.36, "work_to_part_before_sides_relax_J_per_m2": 1.61, "work_to_part_by_PET_MAD_J_per_m2": 0.92, "given_back_as_sides_relax_J_per_m2": {"film": 0.03, "ceramic": 0.21}, "contact_angle_degrees": 108, "metal_surface_energy_J_per_m2": 1.95, "ceramic_surface_energy_mean_of_both_faces_J_per_m2": 1.3, "first_layer_above_highest_ceramic_atom_angstrom": 2.05, "first_layer_to_nearest_ceramic_atom": {"Cu–O": {"least_angstrom": 2.09, "mean_angstrom": 2.6, "film_atoms": 4, "film_atoms_near_the_least": 2, "near_means_within_angstrom": 0.35}, "Cu–Al": {"least_angstrom": 3.01, "mean_angstrom": 3.05, "film_atoms": 4, "film_atoms_near_the_least": 4, "near_means_within_angstrom": 0.35}, "Cu–Cu": {"least_angstrom": 2.72, "mean_angstrom": 2.78, "film_atoms": 4, "film_atoms_near_the_least": 4, "near_means_within_angstrom": 0.35}, "Pd–O": {"least_angstrom": 2.42, "mean_angstrom": 2.79, "film_atoms": 4, "film_atoms_near_the_least": 1, "near_means_within_angstrom": 0.35}, "Pd–Al": {"least_angstrom": 2.65, "mean_angstrom": 3.37, "film_atoms": 4, "film_atoms_near_the_least": 2, "near_means_within_angstrom": 0.35}, "Pd–Cu": {"least_angstrom": 2.58, "mean_angstrom": 3.25, "film_atoms": 4, "film_atoms_near_the_least": 2, "near_means_within_angstrom": 0.35}}, "in_the_top_angstrom_of_a_cell_of_the_bare_face": "2 O, 1 Cu and 1 Al", "area_angstrom2": 50.0, "film_principal_strains": [0.014, -0.01], "angle_as_laid_between_film_shortest_in_plane_bond_and_face_shortest_repeat_degrees": 34.6, "k_mesh": [4, 3, 1], "electron_barrier_with_HSE06_edges_eV": 1.87, "ceramic_HSE06_gap_on_its_mesh_eV": 3.52, "barrier_range_over_the_middle_atoms_eV": 0.32, "barrier_definition": "The bulk's HSE06 conduction edge, lined up on the electrostatic potential at the slab's middle atoms, less the slab's r²SCAN+rVV10 Fermi level. The range is the span of those atoms' line-ups. That span is between single sites of a thin, relaxed slab, and isn't the mean's error. In 173 test designs the innermost atoms alone moved the mean by at most about 0.25 eV.", "bulk_HSE06_and_r2SCAN_edges_seconds_on_16_CPUs": 15, "crystals": ["CuAlO₂ is indexed in R-3m, with a = 2.836 Å, c = 16.919 Å, as DFT relaxed it. It started from the Materials Project's entry mp-3748, which PET-MAD relaxed first.", "CuPd is indexed in Pm-3m, with a = 2.966 Å, as DFT relaxed it. It started from the Crystallography Open Database's entry 9008813, which PET-MAD relaxed first."], "structure_relaxed_by_PET_MAD": {"cell_angstrom": [[0.0, 5.872, 0.0], [-8.507, 0.0, 0.0], [0.0, 0.0, 27.496]], "elements": ["O", "O", "O", "Al", "Al", "Al", "Cu", "Cu", "Cu", "O", "O", "O", "O", "O", "O", "Al", "Al", "Al", "Cu", "Cu", "Cu", "O", "O", "O", "O", "O", "O", "Cu", "Cu", "Cu", "Al", "Al", "Al", "O", "O", "O", "O", "O", "O", "Al", "Al", "Al", "Cu", "Cu", "Cu", "O", "O", "O", "Pd", "Pd", "Pd", "Pd", "Cu", "Cu", "Cu", "Cu", "Pd", "Pd", "Pd", "Pd", "Cu", "Cu", "Cu", "Cu", "Pd", "Pd", "Pd", "Pd", "Cu", "Cu", "Cu", "Cu", "Pd", "Pd", "Pd", "Pd", "Cu", "Cu", "Cu", "Cu"], "positions_angstrom": [[-5.672, 3.139, 5.5], [-2.836, 3.139, 5.5], [-0.001, 3.139, 5.5], [-4.254, 4.103, 6.074], [-1.418, 4.103, 6.074], [-7.089, 4.103, 6.074], [-5.671, 1.36, 6.016], [-2.836, 1.36, 6.016], [-0.0, 1.36, 6.016], [-5.671, 5.404, 6.424], [-2.836, 5.404, 6.424], [-0.0, 5.404, 6.424], [-4.254, 3.844, 7.895], [-1.418, 3.844, 7.895], [-7.089, 3.844, 7.895], [-5.671, 5.018, 8.34], [-2.836, 5.018, 8.34], [-0.0, 5.018, 8.34], [-4.253, 2.053, 8.383], [-1.418, 2.053, 8.383], [-7.089, 2.053, 8.383], [-4.253, 0.271, 8.871], [-1.418, 0.271, 8.871], [-7.089, 0.271, 8.871], [-5.676, 4.548, 10.222], [-2.833, 4.55, 10.221], [-0.0, 4.551, 10.23], [-5.664, 2.766, 10.709], [-2.837, 2.771, 10.72], [-0.003, 2.763, 10.707], [-4.256, 5.688, 10.72], [-1.414, 5.689, 10.737], [-7.094, 5.687, 10.741], [-5.676, 0.98, 11.206], [-2.833, 0.981, 11.201], [-0.001, 0.987, 11.245], [-4.253, 5.276, 12.607], [-1.422, 5.298, 12.641], [-7.087, 5.304, 12.65], [-5.667, 0.627, 13.053], [-2.845, 0.624, 13.041], [-0.003, 0.643, 13.113], [-4.243, 3.495, 13.14], [-1.451, 3.554, 13.334], [-7.057, 3.576, 13.396], [-4.254, 1.685, 13.514], [-1.463, 1.702, 13.604], [-7.059, 1.709, 13.604], [-4.356, 6.395, 15.644], [-8.678, 6.313, 15.793], [-4.426, 3.479, 15.727], [-8.608, 3.557, 15.681], [-6.482, 4.959, 15.62], [-2.292, 4.871, 15.605], [-6.578, 7.836, 15.619], [-2.19, 7.932, 15.622], [-6.587, 6.406, 17.775], [-2.294, 6.402, 17.754], [-6.54, 3.45, 17.757], [-2.339, 3.453, 17.778], [-4.444, 4.974, 17.764], [-8.694, 4.882, 17.843], [-4.443, 7.836, 17.783], [-8.698, 7.914, 17.781], [-4.431, 6.398, 19.899], [-8.685, 6.398, 19.899], [-4.431, 3.462, 19.899], [-8.685, 3.462, 19.899], [-6.558, 4.93, 19.899], [-2.305, 4.93, 19.899], [-6.558, 7.866, 19.899], [-2.305, 7.866, 19.899], [-6.558, 6.398, 21.996], [-2.305, 6.398, 21.996], [-6.558, 3.462, 21.996], [-2.305, 3.462, 21.996], [-4.431, 4.93, 21.996], [-8.685, 4.93, 21.996], [-4.431, 7.866, 21.996], [-8.685, 7.866, 21.996]]}, "structure_relaxed_by_DFT": {"cell_angstrom": [[0.0, 5.872, 0.0], [-8.507, 0.0, 0.0], [0.0, 0.0, 27.496]], "elements": ["O", "O", "O", "Al", "Al", "Al", "Cu", "Cu", "Cu", "O", "O", "O", "O", "O", "O", "Al", "Al", "Al", "Cu", "Cu", "Cu", "O", "O", "O", "O", "O", "O", "Cu", "Cu", "Cu", "Al", "Al", "Al", "O", "O", "O", "O", "O", "O", "Al", "Al", "Al", "Cu", "Cu", "Cu", "O", "O", "O", "Pd", "Pd", "Pd", "Pd", "Cu", "Cu", "Cu", "Cu", "Pd", "Pd", "Pd", "Pd", "Cu", "Cu", "Cu", "Cu", "Pd", "Pd", "Pd", "Pd", "Cu", "Cu", "Cu", "Cu", "Pd", "Pd", "Pd", "Pd", "Cu", "Cu", "Cu", "Cu"], "positions_angstrom": [[-5.672, 3.139, 5.5], [-2.836, 3.139, 5.5], [-0.001, 3.139, 5.5], [-4.254, 4.103, 6.074], [-1.418, 4.103, 6.074], [-7.089, 4.103, 6.074], [-5.671, 1.36, 6.016], [-2.836, 1.36, 6.016], [-0.0, 1.36, 6.016], [-5.671, 5.404, 6.424], [-2.836, 5.404, 6.424], [-0.0, 5.404, 6.424], [-4.254, 3.844, 7.895], [-1.418, 3.844, 7.895], [-7.089, 3.844, 7.895], [-5.671, 5.018, 8.34], [-2.836, 5.018, 8.34], [-0.0, 5.018, 8.34], [-4.253, 2.053, 8.383], [-1.418, 2.053, 8.383], [-7.089, 2.053, 8.383], [-4.253, 0.271, 8.871], [-1.418, 0.271, 8.871], [-7.089, 0.271, 8.871], [-5.678, 4.543, 10.214], [-2.834, 4.543, 10.213], [-0.002, 4.547, 10.223], [-5.673, 2.76, 10.696], [-2.84, 2.761, 10.699], [-0.006, 2.761, 10.705], [-4.258, 5.68, 10.715], [-1.417, 5.683, 10.732], [-7.097, 5.683, 10.734], [-5.681, 0.974, 11.189], [-2.836, 0.974, 11.187], [-0.006, 0.984, 11.229], [-4.26, 5.266, 12.588], [-1.428, 5.293, 12.627], [-7.094, 5.298, 12.634], [-5.675, 0.623, 13.026], [-2.85, 0.617, 13.022], [-0.01, 0.644, 13.088], [-4.252, 3.481, 13.096], [-1.45, 3.541, 13.289], [-7.077, 3.558, 13.336], [-4.261, 1.678, 13.472], [-1.471, 1.698, 13.566], [-7.064, 1.705, 13.559], [-4.346, 6.393, 15.599], [-8.676, 6.3, 15.727], [-4.425, 3.461, 15.666], [-8.599, 3.544, 15.618], [-6.479, 4.949, 15.592], [-2.292, 4.846, 15.576], [-6.587, 7.815, 15.576], [-2.176, 7.923, 15.578], [-6.551, 6.398, 17.712], [-2.272, 6.393, 17.687], [-6.513, 3.436, 17.695], [-2.31, 3.442, 17.717], [-4.412, 4.956, 17.7], [-8.661, 4.876, 17.77], [-4.41, 7.832, 17.724], [-8.666, 7.901, 17.708], [-4.434, 6.389, 19.815], [-8.688, 6.389, 19.815], [-4.434, 3.453, 19.815], [-8.688, 3.453, 19.815], [-6.561, 4.921, 19.815], [-2.307, 4.921, 19.815], [-6.561, 7.857, 19.815], [-2.307, 7.857, 19.815], [-6.561, 6.389, 21.912], [-2.307, 6.389, 21.912], [-6.561, 3.453, 21.912], [-2.307, 3.453, 21.912], [-4.434, 4.921, 21.912], [-8.688, 4.921, 21.912], [-4.434, 7.857, 21.912], [-8.688, 7.857, 21.912]]}, "run_times": ["search of a film's placings with PET-MAD (80 atoms): 62 s on 16 vCPUs (AMD EPYC).", "r²SCAN+rVV10 relaxation of a slab, 5 runs (32 to 80 atoms): 35 to 184 s each on 16 vCPUs (AMD EPYC, Intel Xeon).", "r²SCAN+rVV10 levels of a slab (80 atoms): 100 s on 16 vCPUs (Intel Xeon)."]}